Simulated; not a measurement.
{"formula": "Ti3O5", "space_group": "C2/m", "property": "lattice thermal conductivity", "of": {"temperature_K": 300}, "method": {"name": "the phonons' Boltzmann equation with three-phonon, four-phonon and isotope scattering but none by spins, and wave-like tunnelling between branches, on forces from r²SCAN+U", "program": "The DFT code, phono3py 4.13 and FourPhonon 1.3, with our own scripts for the force constants", "known_error": "In our test of r²SCAN near 300 K on 44 crystals that are bonded in three dimensions, it lay typically 13% above single crystals' measured values and 50% above polycrystals', and one in ten was off by a factor of 2. None of those was a metal or a magnet, or held hydrogen."}, "notes": ["The conductivity is a mean over directions, for the perfect lattice as it is at 0 K, whether or not that survives to this temperature.", "The force constants were fitted to the forces in 84 randomly displaced supercells, with Born charges found by perturbation theory with PBEsol+U, on the crystal as relaxed in that, with a U of 4 eV on Ti.", "The forces are those of the antiferromagnetic state that was calculated, at 0 K. Heat that the spins carry is left out, and so is their scattering of phonons. That scattering would lower the lattice's part, above all where the spins are disordered. In our test at 300 K, MnF₂, MnO and MnTe, and NiO and Fe₂O₃ with a U, came out at 0.7 to 1.4 times their measured conductivities, but Cr₂O₃ at 3.4 times.", "The strongest bonds set the cubic forces' share, which says little of a loosely held atom.", "The carriers' medians are weighted by the heat that each mode carries, and that of the free path needn't be the product of the other two. These medians follow whichever modes still carry the heat, so more scattering can raise them.", "The carriers' speed along a direction is only its part that way, and the figures that name no direction are of the mean.", "Branches are counted from the lowest at each wavevector.", "The phonons' mesh has 550 wavevectors, and a listed mode's share of the heat is that of all its equivalent wavevectors together. The modes nearest Γ also stand for the longer waves that the mesh misses, so their shares, and those of the lowest frequencies, depend on the mesh.", "Tunnelling between branches is in the conductivity, and is left out of the shares of the heat and of the medians.", "The grains' walls are taken to scatter every phonon. The values by axis within one grain have the bulk crystal's tunnelling.", "An element's sites are numbered in the order in which the structure lists them.", "The heat capacity and the diffusivity too are the vibrations' alone.", "Wavevectors q are in the reciprocal axes of the conventional cell.", "The remaining notes are on the crystal's structure and ground state.", "A real form can lie above another if it is made at high pressure or temperature. DFT can also misrank two forms, as r²SCAN puts rutile above anatase, and hcp Co above bcc.", "r²SCAN+U can choose the wrong magnetic order, or give one to a crystal that really has none.", "A U can give moments to a compound with one d electron that really has none, as it does the metal SrVO₃, and VO₂, whose ions really pair."], "caution": "The crystal's structure or ground state is in some doubt; see the notes after the results.", "structure": {"cell": {"a": 9.95, "b": 3.808, "c": 9.507, "beta": 91.59}, "sites": [["Ti", "4i", 0.0605, 0, 0.3579], ["Ti", "4i", 0.1336, 0, 0.0478], ["Ti", "4i", 0.2144, 0, 0.7319], ["O", "4i", 0.0465, 0, 0.8462], ["O", "4i", 0.1247, 0, 0.5631], ["O", "4i", 0.2468, 0, 0.2435], ["O", "4i", 0.3187, 0, 0.9384], ["O", "4i", 0.399, 0, 0.6583]], "relaxed_in": "r²SCAN+U (U = 1.4 eV on Ti)", "starting_structure": "a measured one from the Crystallography Open Database"}, "values": {"conductivity_W_per_m_K": 9.0, "conductivity_by_axis_W_per_m_K": {"a": 7.4, "b": 13, "c": 6.5}, "principal_conductivities_W_per_m_K": [6.0, 8.0, 13], "isotopically_pure_conductivity_W_per_m_K": 9.1, "conductivity_in_100_nm_grains_W_per_m_K": 6.4, "conductivity_by_axis_within_one_100_nm_grain_W_per_m_K": {"a": 4.7, "b": 10, "c": 4.3}, "frequency_below_which_heat_is_carried_in_100_nm_grains_cm-1": {"50%": 120, "90%": 340}, "percent_of_heat_by_the_lowest_three_branches_in_100_nm_grains": 54, "lattice_thermal_diffusivity_mm2_per_s": 3.2, "isochoric_heat_capacity_MJ_per_m3_K": 2.78, "heat_carriers": {"median_free_path_nm": 29, "median_speed_km_per_s": 3.8, "median_lifetime_ps": 6.3, "percent_of_heat_capacity_that_carries_half_the_heat": 1.2}, "heat_carriers_along_the_best_direction": {"median_speed_km_per_s": 3.2, "median_lifetime_ps": 3.8, "percent_of_heat_capacity_that_carries_half_the_heat": 1.6}, "heat_carriers_along_the_worst_direction": {"median_speed_km_per_s": 2.8, "median_lifetime_ps": 9.8, "percent_of_heat_capacity_that_carries_half_the_heat": 0.32}, "frequency_below_which_heat_is_carried_cm-1": {"50%": 91, "90%": 297}, "percent_of_heat_by_frequency_cm-1": {"0 to 50": 24, "50 to 100": 31, "100 to 150": 17, "150 to 200": 7, "200 to 250": 5, "250 to 300": 6, "300 to 350": 3, "350 to 400": 2, "over 400": 4}, "percent_of_heat_by_branch": {"1": 28, "2": 23, "3": 16, "4": 4, "5": 4, "6": 2, "7 to 48": 23}, "modes_that_carry_the_most_heat": [{"branch": 2, "at": "q = (0, 1/11, 0)", "equivalent_wavevectors": 2, "frequency_cm-1": 34, "speed_km_per_s": 4.2, "lifetime_ps": 89, "percent_of_heat": 3.3}, {"branch": 1, "at": "q = (1/5, 0, 0)", "equivalent_wavevectors": 2, "frequency_cm-1": 22, "speed_km_per_s": 3.2, "lifetime_ps": 160, "percent_of_heat": 2.6}, {"branch": 3, "at": "q = (1/5, 0, 0)", "equivalent_wavevectors": 2, "frequency_cm-1": 48, "speed_km_per_s": 7.2, "lifetime_ps": 30, "percent_of_heat": 2.5}, {"branch": 1, "at": "q = (0, 0, 1/5)", "equivalent_wavevectors": 2, "frequency_cm-1": 28, "speed_km_per_s": 3.7, "lifetime_ps": 82, "percent_of_heat": 2.0}, {"branch": 1, "at": "q = (1/5, 1/11, 0)", "equivalent_wavevectors": 4, "frequency_cm-1": 44, "speed_km_per_s": 5.0, "lifetime_ps": 22, "percent_of_heat": 1.8}, {"branch": 3, "at": "q = (1/5, 1/11, 0)", "equivalent_wavevectors": 4, "frequency_cm-1": 84, "speed_km_per_s": 8.3, "lifetime_ps": 7.5, "percent_of_heat": 1.7}, {"branch": 1, "at": "q = (0, 1/11, 0)", "equivalent_wavevectors": 2, "frequency_cm-1": 24, "speed_km_per_s": 3.6, "lifetime_ps": 58, "percent_of_heat": 1.5}, {"branch": 3, "at": "q = (0, 1/11, 1/5)", "equivalent_wavevectors": 4, "frequency_cm-1": 86, "speed_km_per_s": 7.6, "lifetime_ps": 7.6, "percent_of_heat": 1.4}], "heat_capacity_weighted_anharmonic_linewidth_percent_of_frequency": 2.0, "cubic_forces_at_classical_thermal_displacements_percent_of_harmonic": 16, "four_phonon_percent_of_heat_carrying_phonons_scattering": 7, "tunnelling_percent_of_conductivity": 6}, "ground_state": {"method": "r²SCAN+U", "program": "dft", "energy_above_hull_meV_per_atom": 24, "magnetic_order": "antiferromagnetic"}, "notes_on_the_results": {"notes": ["The direction of the lowest principal value lies 31° from c.", "The conductivity would be 8% higher without four-phonon scattering, and 1% lower in the relaxation-time approximation.", "Our own correction for the longest sound waves, which phono3py's mesh samples poorly, gives 12% of the conductivity.", "Tunnelling isn't calculated again for the mean values without four-phonon scattering, with one isotope of each element and in grains, but is held at 0.57 W/(m K).", "By the fitted force constants, the lowest optical mode at Γ is 95 cm⁻¹, moving the atoms mostly along b, with 85% of its kinetic energy on Ti (59% on Ti1 and 24% on Ti3) and 15% on O; and the lowest mode of the waves that double the cell, at q = (0, 0, 1/2), is 53 cm⁻¹, moving the atoms mostly along b, with 74% of its kinetic energy on Ti (27% on Ti1 and 26% on Ti2) and 26% on O.", "A separate calculation of its harmonic spectrum, by frozen waves, found no imaginary mode at its own wavevectors.", "The remaining notes are on the crystal's structure and ground state.", "The crystal lies 24 meV per atom above another structure of this formula, one from our own calculations in space group Cmc2_1."]}, "run_times": {"this_property": ["Drawing of randomly displaced supercells: 2 s on 4 vCPUs (AMD EPYC).", "r²SCAN+U single point, 90 runs (spin-polarised): from 24 s (48 atoms, 12 k-points) to 4.3 min (80 atoms, 10 k-points) on 16 vCPUs (AMD EPYC), summing to 1.8 h.", "PBEsol+U single point, 4 runs (16 atoms, spin-polarised): from 12 s (30 k-points, light settings) to 18 s (48 k-points) on 4 vCPUs (AMD EPYC), summing to 60 s.", "PBEsol+U single point (16 atoms, 240 k-points, spin-polarised): 24 s on 16 vCPUs (AMD EPYC).", "PBEsol+U search for the lowest filling of the orbitals, 2 runs (16 atoms, spin-polarised, light settings): 11 s (15 k-points) and 58 s (24 k-points) on 4 vCPUs (AMD EPYC).", "PBEsol+U relaxation (16 atoms, 48 k-points, spin-polarised, 9 steps): 18 s on 16 vCPUs (AMD EPYC).", "PBEsol+U single point with band energies, 2 runs (16 atoms, 240 k-points, spin-polarised): 18 s (bands at 16 k-points) and 40 s (bands at 106 k-points) on 16 vCPUs (AMD EPYC).", "PBEsol+U DFPT permittivity and Born charges with their ground state (16 atoms, 80 k-points, 320-point k-mesh for the field's response in a reduced basis, spin-polarised): 5.4 min on 16 vCPUs (AMD EPYC).", "phono3py and FourPhonon, phonon Boltzmann transport with three-phonon scattering and randomly sampled four-phonon processes, after a fit of force constants to given forces (16 atoms, 550 three-phonon q-points): 4.8 min on 16 vCPUs (Intel Xeon).", "Together these used 32 vCPU-hours."]}}